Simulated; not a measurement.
{"formula": "Pd8Ga2S", "space_group": "C2/m", "property": "electric field gradients and quadrupole couplings", "method": {"name": "r²SCAN", "program": "dft", "known_error": "In our tests on 74 crystals, 83 quadrupole couplings of various elements lay typically 10% from the measured ones, and within 25% four times in five, though small ones can be far off."}, "notes": ["The gradients are for atoms at rest. Vzz is the tensor's principal value of largest size. A coupling is the size of eQVzz/h, for the isotope's tabulated quadrupole moment Q (Stone, IAEA, INDC(NDS)-0833, 2021). A site's number counts its element's sites in the structure's order."], "caution": "Some of these results are doubtful; see the notes after them.", "values": {"sites": {"Pd1": {"Vzz_1e21_V_per_m2": null}, "Pd2": {"Vzz_1e21_V_per_m2": null}, "Pd3": {"Vzz_1e21_V_per_m2": null}, "Pd4": {"Vzz_1e21_V_per_m2": null}, "Ga": {"Vzz_1e21_V_per_m2": 2.6, "asymmetry": 0.05, "Vzz_axis": "at 54° to its shortest bond (to Pd)", "isotope": "69Ga", "quadrupole_coupling_size_MHz": 10.8, "highest_NQR_line_MHz": 5.38}, "S": {"Vzz_1e21_V_per_m2": -1.28, "asymmetry": 0.03, "isotope": "33S", "quadrupole_coupling_size_MHz": 2.14, "highest_NQR_line_MHz": 1.07}}}, "structure": {"cell": {"a": 14.962, "b": 4.18, "c": 5.511, "beta": 107.55}, "sites": [["Pd", "4i", 0.0979, 0, 0.4309], ["Pd", "4i", 0.1534, 0, 0.9553], ["Pd", "4i", 0.2913, 0, 0.7036], ["Pd", "4i", 0.4767, 0, 0.2289], ["Ga", "4i", 0.3169, 0, 0.285], ["S", "2a", 0, 0, 0]], "relaxed_in": "r²SCAN", "starting_structure": "a calculated one from the Alexandria database"}, "ground_state": {"method": "r²SCAN", "program": "dft", "energy_above_hull_meV_per_atom": 34, "magnetic_order": "none"}, "notes_on_the_results": {"notes": ["In 10²¹ V/m², Vzz comes out as −3.39 (asymmetry 0.62) at Pd1, +1.88 (asymmetry 0.38) at Pd2, +2.11 (asymmetry 0.45) at Pd3 and +4.07 (asymmetry 0.90) at Pd4. That isn't given as a value, since it's what is left of large parts that cancel, on which our codes have disagreed.", "By Löwdin's projections, Ga's p orbital along the axis of Vzz holds 0.70 electrons, and the two across it 0.74 each on average. These counts move charge from anions to cations, so they compare only between sites with like neighbours, and to about 0.03 electron. In our tests an imbalance of under 0.2 electron followed the gradient poorly.", "At S, a coarser mesh of k-points may change the gradient by up to a quarter, or by 0.04 × 10²¹ V/m² where it is small.", "Where the asymmetry is near 1, Vzz's sign and axis say little."]}, "run_times": {"this_property": ["r²SCAN single point with electric field gradients, 2 runs (11 atoms): 19 s (576 k-points) and 30 s (1,296 k-points) on 16 vCPUs.", "r²SCAN single point (11 atoms, 576 k-points): 26 s on 16 vCPUs (AMD EPYC).", "Together these used 20 vCPU-minutes."]}}